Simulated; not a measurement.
{"material": "A free film of monoclinic (P2₁/c) ZrO2 with (001) faces, 6 layers of cations thick, with its lattice free, bare", "series": ["A free film of monoclinic (P2₁/c) ZrO2 with (001) faces, 6 layers of cations thick, bare. What changes is the strain.", "A free film of a compound in the phase monoclinic (P2₁/c) with (001) faces, 6 layers of cations thick, with its lattice free, bare. What changes is the compound.", "A free film of monoclinic (P2₁/c) ZrO2 with (001) faces, with its lattice free, bare. What changes is the thickness.", "A free film of ZrO2 with faces that come from the fluorite cube's {100}, 6 layers of cations thick, with its lattice free, bare. What changes is the phase and its face."], "method": "Plane-wave PAW DFT in VASP 6.6.1, with static nuclei and a 600 eV cutoff, on a neutral periodic film of Zr12O24 with 14 Å of vacuum and a dipole correction. It was cut from the crystal's r²SCAN+rVV10 structure (indexed on a cell of 5.130, 5.234 and 5.291 Å at 90.0°, 99.1° and 90.0°), with a face of 5.130 × 5.234 Å at 90.0°. Energies are on a 2×2 k-mesh that is shifted off Γ. Levels are on a 2×2 one with Γ, which can miss a band's edge, and so are HSE06's energies, as differences from r²SCAN+rVV10's. One-shot HSE06 is HSE06's energy and levels on r²SCAN+rVV10's orbitals, without self-consistency. There is no vibrational energy, substrate or electrode. It began as the film that was found at that lattice with the help of the learned potential PET-MAD, whose search is in its own record, and r²SCAN+rVV10 then relaxed its atoms and its face's cell, with steps from PET-MAD. Areas are those before that, and its bonds are compared with the crystal's with that strain undone. Every atom was free, with no symmetry. The other functionals' values are single points on that structure and on its crystal's. By our own marks, a film keeps its phase if at most a twentieth of its middle layers' bonds break, as few are new, and as vectors they lie within 0.42 Å of the crystal's on average. A bond that moves by over 1.2 Å counts as broken.", "known_errors": ["r²SCAN+rVV10's bare surface energies, as means over Wulff shapes, against 17 measured on oxides, nearly all by calorimetry on powders: 28% off on average (our mark is 25%), and 7 are too large in size; the changes between them are 79% off (mark 50%), and 37 of 49 go the right way. This missed our marks. The measurements disagree too: monoclinic ZrO2 has 3.45 J/m² by its heat of solution (Radha et al., 2009), and 1.93 by that of adsorbing water (Drazin and Castro, 2015).", "r²SCAN+rVV10's shifts of the outer atoms, against 18 from diffraction on TiO2, Al2O3, MgO and ZnO: 64% off on average (our mark is 40%), and 12 are too large in size; 16 of 18 have the right sign. This missed our marks.", "The crystals' ionisation energies in HSE06, one-shot or self-consistent, against 9 from photoemission on oxides and GaN: 7% off on average (our mark is 10%), and 3 are too large in size; the changes between them are 71% off (mark 50%), and 24 of 27 go the right way. This missed our marks.", "A search with twice the effort, from another seed, found a lower form, by over 0.02 J/m², in 0 of 40 bare films that keep their phase. The largest gain was 0.00 J/m², or 0% of their mean surface energy.", "The records give the forms so found, but a film with no such start may have missed as much.", "In PBEsol, Quantum ESPRESSO's energies for each area differ from VASP's by 1.1% on average, in 82 of our bare films.", "On average over the 319 of our bare ZrO2 films that had both, one-shot HSE06 differs from self-consistent HSE06 by 0.2% in the energy for each area, +0.05 eV (+0.6%) in the ionisation energy and +0.12 eV (+2.4%) in the gap."], "doubts": ["Some of these results are doubtful; see the notes after them."], "thickness_at_the_crystal's_density_nm": 1.57, "r²SCAN+rVV10_phase": "Of the 42 bonds that its middle has as cut, it has broken 8, and it has made 2 new. As vectors they lie 0.64 Å from the crystal's. The coordination there is 6.5. So it has left its phase, as it was cut. Of the compound's crystals that we calculated, each turned and strained to fit, the nearest to its middle is tetragonal (P4₂/nmc), with the atoms a root-mean-square 0.21 Å off, and the next is cubic P-43m (the rhombohedral R3m phase before any strain), at 0.30 Å. That is no close fit.", "energies": {"about": "The film's energy over that of its crystal, for the area of its two faces, so it's their mean.", "excess_energy_J_per_m2": {"r²SCAN+rVV10": 1.338, "r²SCAN": 1.115, "PBEsol": 1.044, "LDA": 1.291, "one-shot HSE06": 0.977, "HSE06": 0.979, "spread_as_percent_of_the_main_value": 27}, "the_compound's_usual_phase": "monoclinic (P2₁/c)", "the_film's_energy_over_that_phase's_crystal_meV_per_cation": {"r²SCAN+rVV10": 373.7, "r²SCAN": 311.4, "PBEsol": 291.6, "LDA": 360.5, "one-shot HSE06": 272.9, "HSE06": 273.3}}, "r²SCAN+rVV10_stress": {"principal_strains_percent": [5.96, -7.4], "energy_gained_by_freeing_the_lattice_meV_per_cation": 135.9}, "levels_eV": {"the_top's_vacuum_over_the_bottom's": {"r²SCAN+rVV10": 0.0, "r²SCAN": 0.0, "PBEsol": 0.0, "LDA": 0.0, "HSE06": 0.0}, "about_the_edges": "Against the vacuum beside each face. The film's own edges are its last filled and first empty levels, wherever in the film they lie.", "the_film's_own_edges": {"r²SCAN+rVV10": {"top": {"ionisation_energy": 8.26, "electron_affinity": 3.65}, "bottom": {"ionisation_energy": 8.26, "electron_affinity": 3.65}, "gap": 4.61}, "one-shot HSE06": {"top": {"ionisation_energy": 9.04, "electron_affinity": 3.18}, "bottom": {"ionisation_energy": 9.04, "electron_affinity": 3.18}, "gap": 5.87}, "HSE06": {"top": {"ionisation_energy": 9.03, "electron_affinity": 3.28}, "bottom": {"ionisation_energy": 9.03, "electron_affinity": 3.28}, "gap": 5.75}}}, "r²SCAN+rVV10_structure": {"about": "Coordinations are Hoppe's effective ones, with their weighted bond lengths. An anion's charge is Bader's, with its hydrogens'. A face's anions are those down to 1.2 Å under its outer layer of cations.", "space_group_within_0.05_A": "P2_1/m", "its_cut_leaves_two_like_faces": true, "the_crystal": {"coordination": 6.7, "bond_A": 2.143, "bader_charge_e": 2.67, "anions": ["4 O on 3 cations at 2.10 Å, -1.31 e", "4 O on 4 cations at 2.21 Å, -1.36 e"]}, "layers_of_cations_from_the_top": {"coordination": [5.0, 6.2, 6.5, 6.5, 6.2, 5.0], "bond_A": [2.075, 2.12, 2.13, 2.13, 2.12, 2.075], "bader_charge_e": [2.62, 2.65, 2.66, 2.66, 2.65, 2.62]}, "spacings_between_them_A": [2.447, 2.867, 2.432, 2.867, 2.447], "their_changes_from_the_crystal's_percent": [-6.3, 9.8, -6.9, 9.8, -6.3], "each_face's_anions_and_any_foreign_ones_inside": {"top": ["2 O on 2 cations at 1.99 Å, -1.24 e", "2 O on 4 cations at 2.23 Å, -1.38 e"], "bottom": ["2 O on 2 cations at 1.99 Å, -1.24 e", "2 O on 4 cations at 2.23 Å, -1.38 e"]}, "cell_A": [[5.144, -0.341, 0.0], [-0.344, 5.143, 0.0], [0.0, 0.0, 29.1]], "fractional_positions": {"O": "0.9361 0.4137 0.7598; 0.4361 0.9137 0.7598; 0.4363 0.4135 0.6968; 0.9364 0.9135 0.6968; 0.9390 0.4108 0.6685; 0.4390 0.9108 0.6685; 0.4975 0.3525 0.6056; 0.9975 0.8525 0.6056; 0.0359 0.3139 0.5768; 0.5359 0.8139 0.5768; 0.5966 0.2531 0.5120; 0.0966 0.7531 0.5120; 0.1026 0.2470 0.4880; 0.6026 0.7470 0.4880; 0.6635 0.1860 0.4233; 0.1635 0.6859 0.4233; 0.2021 0.1474 0.3944; 0.7022 0.6474 0.3944; 0.7609 0.0890 0.3315; 0.2609 0.5890 0.3315; 0.2637 0.0863 0.3032; 0.7637 0.5863 0.3032; 0.2640 0.5862 0.2402; 0.7640 0.0862 0.2402", "Zr": "0.1862 0.6636 0.7244; 0.6862 0.1636 0.7244; 0.1841 0.1660 0.6403; 0.6841 0.6660 0.6403; 0.3513 0.4986 0.5418; 0.8513 0.9986 0.5418; 0.3479 0.0014 0.4582; 0.8479 0.5014 0.4582; 0.5158 0.3337 0.3597; 0.0158 0.8337 0.3597; 0.5140 0.8362 0.2756; 0.0140 0.3362 0.2756"}}, "notes_on_the_results": {"doubts": ["This film has left the phase that it was cut from, so its values are those of what it became, and its energy for each area isn't that phase's surface energy. "]}, "run_times": ["a crystal's r²SCAN+rVV10 relaxation in VASP, with steps from PET-MAD, 10 runs (12 to 24 atoms): 274 to 1,537 s each on 16 vCPUs (AMD EPYC, Intel Xeon).", "a search of the faces with the learned potential PET-MAD, 2 runs (36 atoms): 185 to 200 s each on 16 vCPUs (AMD EPYC).", "a film's r²SCAN+rVV10 relaxation in VASP, with steps from PET-MAD, 4 runs (36 atoms): 556 to 2,244 s each on 16 vCPUs (AMD EPYC, Intel Xeon).", "relaxations with the learned potential PET-MAD (36 atoms): 32 s on 8 vCPUs (Intel Xeon).", "a film's single points in VASP, in r²SCAN+rVV10, r²SCAN, PBEsol and the LDA, with Bader's charges by critic2 (36 atoms): 546 s on 16 vCPUs (Intel Xeon).", "a film's one-shot HSE06 single point in VASP, after one in r²SCAN+rVV10 (36 atoms): 347 s on 16 vCPUs (Intel Xeon).", "a film's HSE06 single point in VASP, after one in r²SCAN+rVV10 (36 atoms): 1,670 s on 32 vCPUs (Intel Xeon).", "a crystal's single points in VASP, in r²SCAN+rVV10, r²SCAN, PBEsol and the LDA, with Bader's charges by critic2 (12 atoms): 157 s on 8 vCPUs (Intel Xeon).", "a crystal's one-shot HSE06 single point in VASP, after one in r²SCAN+rVV10, 2 runs (12 atoms): 108 to 197 s each on 8 vCPUs (AMD EPYC, Intel Xeon).", "a crystal's HSE06 single point in VASP, after one in r²SCAN+rVV10 (12 atoms): 645 s on 16 vCPUs (Intel Xeon).", "a crystal's single points in VASP, in r²SCAN+rVV10, r²SCAN, PBEsol and the LDA, with Bader's charges by critic2 (12 atoms): 179 s on 16 vCPUs (AMD EPYC).", "a crystal's HSE06 single point in VASP, after one in r²SCAN+rVV10 (12 atoms): 1,148 s on 32 vCPUs (AMD EPYC).", "a crystal's r²SCAN+rVV10 relaxation in VASP, with steps from PET-MAD, 2 runs (12 atoms): 330 to 446 s each on 8 vCPUs (Intel Xeon)."]}